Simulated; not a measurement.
{"formula": "PuIBrCl", "space_group": "Imm2", "property": "relaxed structure and formation energy", "method": {"name": "r²SCAN+rVV10", "program": "dft", "known_error": "On compounds of Pa to Cm in our tests, with or without rVV10, it missed over 50 measured formation enthalpies by 0.07 to 0.08 eV per atom and 147 volumes by 2.2% on average."}, "notes": ["A learned potential took the relaxation's first steps, and DFT finished it. No distortion of lower symmetry was looked for, except any that an order of spins or orbitals brings, so the crystal may be unstable against one.", "The values with spin–orbit coupling rest on a further run, with no atom moved and the spins started along c. All the others leave it out. With Pa to Cm we haven't tested the coupling's effect on the formation energy against measurement, and it can differ much between functionals and between programs.", "The hull is built from a list of measured and predicted phases of these elements, in the same method. Most of those were relaxed by a learned potential and then loosely by DFT, which in a few left the potential's cell as it was.", "In our tests the cohesive energies of Th to Cm missed by up to 1 eV per atom.", "The density takes Pu's mass number as 244.", "Our list of phases has no other structure of this formula, so none was compared.", "A partly filled 5f shell has several states in r²SCAN, and a calculation can end in one that is up to 0.1 eV per atom above the lowest, with another gap and another ranking of the magnetic orders.", "The moments on plutonium are the spins alone, without the orbital moment, which opposes the spin and is usually as large or larger. The real moments on plutonium, and their order, may be quite different, or they may vanish. With five 5f electrons plutonium's real moment is about 1 μB at most, and with six it is zero, so a larger spin here doesn't mean a larger real moment.", "Plutonium has no stable isotope, so this crystal is radioactive.", "r²SCAN+rVV10 can choose the wrong magnetic order, or give one to a crystal that really has none."], "caution": "Some of these results are doubtful; see the notes after them.", "values": {"formation_energy_eV_per_atom": -1.891, "energy_above_hull_meV_per_atom": 64, "cohesive_energy_eV_per_atom": 3.88, "band_gap_eV": 0.78, "gap_is_direct": false, "least_direct_gap_eV": 0.86, "density_g_per_cm3": 5.5, "volume_Å3_per_atom": 36.7, "magnetic_order": "ferromagnetic", "kind_of_order_is_decided_in_this_method": false, "net_moment_μB_per_formula_unit": 5.0, "formation_energy_with_spin_orbit_eV_per_atom": -1.862, "band_gap_with_spin_orbit_eV": 0.68, "dimensions_of_bonding": 2, "is_polar": true, "nearest_neighbours_Å": {"Pu–Cl": 2.73, "Pu–Br": 2.87, "Pu–I": 3.1}, "neighbours": {"Pu": "2 Cl at 2.73 Å, 2 Br at 2.87 Å and 2 I at 3.10 Å [PuCl₂Br₂I₂ octahedron, angles 85 to 99°]", "I": "2 Pu at 3.10 Å (90° apart)", "Br": "2 Pu at 2.87 Å (99° apart)", "Cl": "2 Pu at 2.73 Å (177° apart)"}, "lowest_mixture_of_other_formulas": [{"formula": "PuBr3", "space_group": "C2/m", "share_of_atoms": 0.333, "formation_energy_eV_per_atom": -1.936, "structure_is_from": "the Materials Project"}, {"formula": "PuCl3", "space_group": "P6_3/m", "share_of_atoms": 0.333, "formation_energy_eV_per_atom": -2.514, "structure_is_from": "the Materials Project"}, {"formula": "PuI3", "space_group": "Cmcm", "share_of_atoms": 0.333, "formation_energy_eV_per_atom": -1.414, "structure_is_from": "the Materials Project"}], "energy_above_that_mixture_meV_per_atom": 64}, "structure": {"cell": {"a": 4.376, "b": 5.452, "c": 12.308}, "sites": [["Pu", "2a", 0, 0, 0], ["I", "2b", 0, 0.5, 0.3218], ["Br", "2b", 0, 0.5, 0.6512], ["Cl", "2b", 0, 0.5, -0.0052]], "relaxed_in": "r²SCAN+rVV10", "before_relaxation": {"source": "a calculated one from the Alexandria database", "space_group": "Imm2", "cell": {"a": 4.374, "b": 5.405, "c": 14.234}, "sites": [["Pu", "2a", 0, 0, 0], ["I", "2b", 0, 0.5, 0.3455], ["Br", "2b", 0, 0.5, 0.6315], ["Cl", "2b", 0, 0.5, 0.003]]}}, "notes_on_the_results": {"notes": ["Through its 2 I, 2 Br and 2 Cl, Pu shares edges with 2 Pu, and corners with 2 Pu (Pu–Cl–Pu 177°).", "The strongest bonds, judged by their lengths, form layers, and the shortest contact between those is I–Cl at 4.03 Å.", "The formation energy is relative to distorted δ-Pu (not its usual form, antiferromagnetic in r²SCAN+rVV10, unlike the real metal), solid I₂, solid Br₂ and Cl₂ molecules.", "The magnetic order is undecided, since the lowest states are too close to rank with confidence.", "The band gap is indirect, from the zone-boundary point k = (0, 0, 1) to a point near k = (0.42, 0.51, 0.05). Both edges of the gap belong to the majority spin. The least direct gap within one spin lies at the zone-boundary point k = (0.5, 0.5, 0). r²SCAN puts the filled 5f levels of plutonium too high and the empty ones too low, so the real gap may be much wider than r²SCAN's, as it was by 1.5 to 2 eV in our tests of three dioxides. Here k is in the reciprocal axes of the conventional cell.", "Spin–orbit coupling changes the gap by at most a third, and on average narrows the direct gaps by under a third of the least one, so the bands are taken not to be inverted by it."]}, "run_times": {"relaxation_and_ground_state": ["The learned potential PET-OMat, first guess at the structure, which DFT may not use (4 atoms): 11 s on 4 vCPUs (AMD EPYC).", "r²SCAN+rVV10 single point, 12 runs (spin-polarised): from 50 s (4 atoms, 144 k-points, light settings) to 2.8 min (8 atoms, 72 k-points, light settings) on 4 vCPUs (Intel Xeon), summing to 17 min.", "r²SCAN+rVV10 single point, 6 runs (spin-polarised, light settings): from 28 s (8 atoms, 120 k-points) to 2.8 min (16 atoms, 80 k-points) on 16 vCPUs (Intel Xeon), summing to 6.1 min.", "r²SCAN+rVV10 relaxation, 6 runs (spin-polarised): from 48 s (4 atoms, 144 k-points, 2 steps) to 2.2 min (8 atoms, 216 k-points, 2 steps) on 16 vCPUs, summing to 8.1 min.", "r²SCAN+rVV10 single point with band energies (4 atoms, 432 k-points, bands at 171 k-points, spin-polarised): 61 s on 16 vCPUs (Intel Xeon).", "r²SCAN+rVV10 single point with band energies, 2 runs (4 atoms, spin-polarised): 93 s (72 k-points, bands at 18 k-points) and 3.1 min (432 k-points, bands at 24 k-points) on 4 vCPUs (Intel Xeon).", "r²SCAN+rVV10+SOC single point with band energies (4 atoms, 72 k-points, bands at 18 k-points): 3.3 min on 4 vCPUs (Intel Xeon).", "r²SCAN+rVV10+SOC single point with band energies (4 atoms, 72 k-points, with a search for the band edges over many further k-points): 2.3 min on 16 vCPUs (Intel Xeon).", "Together these used 6.3 vCPU-hours."]}}